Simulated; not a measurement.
{"formula": "Ba3Ir2Ga4", "space_group": "C2/m", "property": "optical response and colour of a metal", "method": {"name": "r²SCAN", "program": "dft", "known_error": "In our tests on 21 metals, its reflectance near 633 nm missed the measured one by 4 percentage points in the median, but by 19 to 28 in copper, TiN and AuAl₂, and in an earlier test by 38 in VN."}, "notes": ["The spectrum is that of independent particles, without local fields or spin–orbit coupling. The free electrons' damping isn't calculated, but taken as 0.1 eV. The transitions between bands are smeared by 0.1 eV, and their lifetimes, which would smooth peaks and dips, are left out.", "A reflectance is a flat surface's at normal incidence, and the colour is that of its mirror reflection in daylight. They and ε are means over polarisations. The film is free-standing and has that mean ε, and the sunlight is AM1.5G. The sphere is far smaller than the wavelength, and a value for a range is a mean over photon energy.", "The lowest plasmon is taken as the first energy at which ε₁ rises through zero with an ε₂ under 2, or under 5 if that zero is sharp. The strongest peak of energy loss can lie far higher. Over 8 eV ε₁ often grazes zero, so the plasmon can be many eV wide, and another zero could have counted. Its energy hasn't been tested against measurement."], "structure": {"cell": {"a": 12.181, "b": 4.616, "c": 8.602, "beta": 102.72}, "sites": [["Ba", "2a", 0, 0, 0], ["Ba", "4i", 0.397, 0, 0.3096], ["Ir", "4i", 0.299, 0, 0.6353], ["Ga", "4i", 0.1355, 0, 0.3977], ["Ga", "4i", 0.2814, 0, 0.9122]], "relaxed_in": "r²SCAN", "starting_structure": "a calculated one from the Alexandria database"}, "values": {"unscreened_plasma_energy_of_free_electrons_eV": 2.7, "least_unscreened_plasma_energy_over_polarisations_eV": 2.03, "polarisation_of_plasmon_and_onset": "in the direction in which the crystal conducts best", "lowest_plasmon_eV": 11.23, "interband_onset_eV": null, "reflectance_percent": {"450 nm": 47, "550 nm": 45, "633 nm": 45, "650 nm": 45}, "permittivity_at_633_nm": {"ε1": 0.64, "ε2": 14}, "interband_ε2": {"0.5 eV": 63, "0.75 eV": 36, "1 eV": 25, "1.25 eV": 18, "1.5 eV": 16, "2 eV": 13, "3 eV": 8.5, "5 eV": 6.2}, "colour_CIELAB": {"L*": 73, "a*": 1, "b*": -2, "C*": 2}, "sunlight_absorbed_by_an_opaque_piece_percent": 48, "daylight_through_a_10_nm_film_percent": 34, "width_of_hyperbolic_range_eV": 0.0, "absorption_of_a_small_sphere_in_water_um2_per_um3": {"400 to 700 nm": 20, "700 to 1350 nm": 8.2}, "mean_interband_ε2_from_800_to_2500_nm": 29}, "ground_state": {"method": "r²SCAN", "program": "dft", "energy_above_hull_meV_per_atom": 79, "magnetic_order": "none"}, "notes_on_the_results": {"notes": ["The free electrons' plasma energy is 2.70 eV (3.2 at 8° from c, 2.7 along b and 2.0 nearly perpendicular to the bc plane). The plasmon is given for light polarised in the direction in which the crystal conducts best. That polarisation's ε₁ first rises through zero at 1.92 eV, but with an ε₂ of 14 that is too damped to count as a plasmon. The lowest zero that is sharp, or has little loss, is the plasmon at 11.23 eV.", "For light polarised in the direction in which the crystal conducts best, the ε₂ of the transitions between bands is already over 1 at 0.3 eV, the lowest energy that is looked at, so no onset is given. A clear window, in which it stays under 1 just above the plasmon, is looked for only where the plasmon lies under 5 eV.", "At 633 nm, by axis, ε is −2.2 + 18i along b, −0.29 + 13i at 24° from c and 4.4 + 9.4i at 37° from a. Depending on the polarisation, the reflectance runs from 33 to 55%, a contrast of 22 points.", "The absorption of a small sphere of it in water has no strong, clear peak between 0.5 and 5 eV, but rises to 69 μm² per μm³ by 5 eV. The sphere's plasmon needs ε₁ near −3.5 and a small ε₂.", "From 0.94 eV to 6.29 eV, ε₁ is negative for one polarisation and positive for another, and that is the widest of several such stretches. But to count as hyperbolic it has to be larger in size than ε₂ in both, and no such range is 0.05 eV wide. Within that stretch it comes nearest at 3.08 eV, where ε is −4.1 + 9.3i nearly perpendicular to the ab plane and 3.2 + 6.2i at 6° from a."]}, "run_times": {"this_property": ["r²SCAN single point with independent-particle optics (9 atoms, 288 k-points, 144-point k-mesh for the optics, 150 bands, k·p interpolation between the k-points): 48 s on 16 vCPUs (AMD EPYC)."]}}